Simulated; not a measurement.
{"formula": "La3Rh7Pd2", "space_group": "R-3m", "property": "orbital make-up of the electronic states", "method": {"name": "r²SCAN, with Löwdin's projections of the states", "program": "our DFT code", "known_error": "In our tests on 61 crystals, our DFT code and VASP agreed within 0.05 eV on a centre and 1 point on a share nine times in ten, but another choice of orbitals often changes a share by 10 to 60% of itself, and typically moves a centre by 0.1 eV, or by 0.3 for an early metal's d and 0.7 for a metal's p."}, "notes": ["Our DFT code projects the states on free atoms' orbitals, made orthogonal by Löwdin's method, and our own script averages over energy, so counts and shares are approximate.", "A shell's centre is the mean energy of the middle 80% of its filled states, over all its element's atoms, and its marks are the means around their 10% and 90% points. Its count includes its share of the bonds, so a formally empty shell has one too.", "Energies are from the Fermi level, and states are counted down to −12 eV, or −17 for La 5d. A shell may have gaps between its marks, so its centre is a mean and needn't be a level. Weight in a distant band can pull a mark far out, and the centre too.", "Densities of states are of both spins, and are converged to about 5%, except beside narrow peaks and in dips. Those at the Fermi level are averaged over about 0.1 eV, so beside a steep edge they take in its tail.", "The rest of the states lies in shells that aren't named, such as most elements' outer s, or in no orbital, as between the atoms. Most metals' empty p shells aren't projected on, so their neighbours' counts and shares take in part of that weight.", "The d shell of La is wide enough to take in part of the neighbours' states, so its weight in the filled states and at the Fermi level can be too high.", "The f shell of La is empty in the free atom, so its count is mixed in from other states, and its weight in the filled states and at the Fermi level depends much on the projection."], "values": {"filled_shells": {"La 5d": {"electrons_per_atom": 2.1, "centre_eV": -2.53, "lower_mark_eV": -4.5, "upper_mark_eV": -0.7}, "La 4f": {"electrons_per_atom": 0.2, "centre_eV": -1.75, "lower_mark_eV": -3.7, "upper_mark_eV": -0.4}, "Rh 4d": {"electrons_per_atom": 8.2, "centre_eV": -2.26, "lower_mark_eV": -4.2, "upper_mark_eV": -0.5}, "Pd 4d": {"electrons_per_atom": 9.2, "centre_eV": -3.01, "lower_mark_eV": -4.5, "upper_mark_eV": -1.1}}, "states_at_the_fermi_level_per_eV_per_atom": 0.78, "mean_states_per_eV_per_atom_in_ranges_from_the_fermi_level": {"−1.5 to 0 eV": 1.49, "−0.3 to 0 eV": 1.01, "0 to 0.3 eV": 0.65, "0 to 1.5 eV": 0.57}, "shares_at_the_fermi_level_percent": {"Rh 4d": 71, "Pd 4d": 10, "La 5d": 9, "La 4f": 2, "the rest": 10}, "states_at_the_fermi_level_per_eV_per_atom_of_its_element": {"La 5d": 0.27, "La 4f": 0.052, "Rh 4d": 0.94, "Pd 4d": 0.45}}, "structure": {"cell": {"a": 5.337, "c": 26.634}, "sites": [["La", "3a", 0, 0, 0], ["La", "6c", 0, 0, 0.1386], ["Rh", "3b", 0, 0, 0.5], ["Rh", "18h", 0.1659, 0.8341, 0.2501], ["Pd", "6c", 0, 0, 0.333]], "relaxed_in": "r²SCAN", "starting_structure": "a calculated one from the Alexandria database"}, "ground_state": {"method": "r²SCAN", "program": "our DFT code", "energy_above_hull_meV_per_atom": 13, "magnetic_order": "none"}, "notes_on_the_results": {"notes": ["Within 1.5 eV of the Fermi level the density of states, per eV and atom and averaged over about 0.1 eV, is highest (1.99) at −0.85 eV. Within 1.5 eV of the Fermi level it is lowest (0.41) at +0.50 eV."]}, "run_times": {"this_property": ["Our DFT code, r²SCAN single point with density of states (12 atoms, 8×8×8 k-mesh, 15×15×15 k-mesh for the density of states): 52 s on 16 vCPUs (AMD EPYC)."]}}